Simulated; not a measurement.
{"formula": "CoFeTi4S8", "space_group": "P-1", "property": "band gap", "method": {"name": "HSE06, without phonons or spin–orbit coupling", "program": "dft", "known_error": "In our tests on 44 magnetic insulators of 3d metals, HSE06 missed the measured gap, mostly an edge of absorption, by 0.7 eV on average, and was usually too wide."}, "notes": ["The least direct gap is taken within one spin.", "HSE06's band edges were sought on its k-mesh, at points where the ground state's bands lie at or near their edges, and where its own levels pointed to a narrower gap. So a place that symmetry doesn't fix is usually taken from those bands, and is only rough.", "HSE06 can open a false gap in a magnetic chalcogenide, pnictide or intermetallic compound of V, Cr, Fe, Co or Ni that is really a metal, or make a real gap far too wide: in one of our tests three times the measured one.", "Coordinates of k are in the reciprocal axes of the conventional cell.", "The remaining notes are on the crystal's structure and ground state.", "Without a U, r²SCAN can turn an insulating sulfide or selenide with moments into a metal, as r²SCAN did GaV₄S₈ in our tests, though most such metals had no gap in HSE06 either.", "r²SCAN can give a metal moments that are too large, or that the real one lacks, and can choose the wrong order."], "structure": {"cell": {"a": 5.959, "b": 6.676, "c": 6.845, "alpha": 75.15, "beta": 90.02, "gamma": 63.37}, "sites": [["Co", "1a", 0, 0, 0], ["Fe", "1b", 0, 0, 0.5], ["Ti", "2i", 0.2693, 0.4902, 0.6276], ["Ti", "2i", 0.2674, 0.4907, 0.1269], ["S", "2i", 0.0375, 0.2553, 0.688], ["S", "2i", 0.0377, 0.2542, 0.1848], ["S", "2i", 0.4498, 0.7588, 0.5603], ["S", "2i", 0.4476, 0.759, 0.0602]], "relaxed_in": "r²SCAN", "starting_structure": "a calculated one from the Materials Project"}, "values": {"band_gap_eV": 0.27, "gap_type": "between opposite spins", "valence_top_at": "near k = (−0.2, 0.42, 0.17)", "conduction_bottom_at": "Γ", "least_direct_gap_eV": 0.61, "least_direct_gap_at": "near k = (−0.21, 0.44, 0.18)"}, "ground_state": {"method": "r²SCAN", "program": "dft", "energy_above_hull_meV_per_atom": 11, "band_gap_eV": 0.0, "magnetic_order": "ferrimagnetic"}, "notes_on_the_results": {"notes": ["The valence top is in the minority spin, and the conduction bottom in the other."]}, "run_times": {"this_property": ["HSE06 single point with band energies, 5 runs (14 atoms, 64 k-points, spin-polarised): from 80 s to 2.0 min (both of those: bands at 15 k-points) on 16 vCPUs (AMD EPYC), summing to 9.3 min.", "PBEsol+U single point, 2 runs (14 atoms, 18 k-points, spin-polarised): 16 to 22 s each on 4 vCPUs (AMD EPYC).", "PBEsol+U search for the lowest filling of the orbitals (14 atoms, 18 k-points, spin-polarised, light settings): 8.3 min on 4 vCPUs (AMD EPYC).", "Together these used 3.1 vCPU-hours."]}}